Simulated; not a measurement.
{"formula": "Fe4Ge", "space_group": "I4/m", "property": "pair of antisites", "of": {"defect": "Fe and Ge on each other's sites", "charge": 0}, "method": {"name": "r²SCAN supercell, relaxed in a fixed cell", "program": "dft", "known_error": "It wasn't checked against measurement; in our tests larger cells changed it by up to 0.52 eV, and may change it by more where the two atoms aren't neighbours or leave their sites."}, "notes": ["Two nearby atoms of unlike elements, from among Fe and Ge, were exchanged in a ferromagnetic supercell of 80 atoms that repeats every 10.8 Å, and all atoms were relaxed in the fixed cell.", "The remaining notes are on the crystal's structure and ground state.", "r²SCAN puts the magnetic metals Cr, Fe and Co too low in energy beside many of their compounds, so one that has been made can seem unstable, most of all where that element is among its competing phases.", "r²SCAN can give a metal moments that are too large, or that the real one lacks, and can choose the wrong order."], "values": {"energy_to_exchange_two_nearby_atoms_eV": 0.11}, "structure": {"cell": {"a": 6.333, "c": 3.029}, "sites": [["Fe", "8h", 0.1934, 0.3941, 0], ["Ge", "2a", 0, 0, 0]], "relaxed_in": "r²SCAN", "starting_structure": "a calculated one from the Alexandria database"}, "ground_state": {"method": "r²SCAN", "program": "dft", "energy_above_hull_meV_per_atom": 36, "magnetic_order": "ferromagnetic"}, "notes_on_the_results": {"notes": ["The cheapest pair is Fe–Ge (2.78 Å), whose exchange takes 0.11 eV.", "The mean distance to the atoms that were nearest to each site goes from 2.50 to 2.56 Å with Ge on Fe's site (6 Fe and 2 Ge, which end at 2.42 to 2.84 Å) and from 2.63 to 2.62 Å with Fe on Ge's site (1 Ge and 11 Fe, which end at 2.52 to 2.84 Å).", "The exchanged atoms' moments: Fe +2.8 μB, against +2.7 on its own site. Each is counted in a sphere whose size follows the atom's shortest bond, so part of a change can come from that. It changes the crystal's net moment by +0.07 μB.", "A learned potential (PET-OMat) gave DFT its first guesses, and found no other low minimum by pushing the atoms around this pair, leaving aside any in which it goes back. Also relaxed: Fe–Ge (2.55 Å), 0.11 eV higher.", "The remaining notes are on the crystal's structure and ground state.", "Another structure of this formula, one built by analogy with a form of Pd₄Ge, in space group P-1, lies 31 meV per atom below the crystal."]}, "run_times": {"this_property": ["The learned potential PET-OMat, relaxations of a supercell with an antisite pair (80 atoms, 2 defect positions): 20 s on 16 vCPUs (Intel Xeon).", "r²SCAN relaxation in a fixed cell (80 atoms, 3×3×3 k-mesh, spin-polarised, 4 steps): 9 s on one H100 GPU.", "r²SCAN relaxation in a fixed cell, 2 runs (80 atoms, 3×3×3 k-mesh, spin-polarised, 4 steps): 3.6 to 8.1 min each on 16 vCPUs.", "r²SCAN single point, 3 runs (80 atoms, spin-polarised): from 8 s (3×3×3 k-mesh) to 22 s (192 k-points) on one H100 GPU, summing to 39 s.", "r²SCAN single point (5 atoms, 3,072 k-points, spin-polarised): 11 s on 16 vCPUs (AMD EPYC).", "r²SCAN single point (5 atoms, 432 k-points, spin-polarised): 30 s on 4 vCPUs (Intel Xeon Platinum 8488C).", "r²SCAN single point (80 atoms, 192 k-points, spin-polarised): 13 min on 32 vCPUs (AMD EPYC).", "Together these used 10 vCPU-hours and 47 s of an H100.", "Its runs, timed or not, include those on the perfect crystal."]}}